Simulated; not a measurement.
{"formula": "Mo6Cr7", "space_group": "R-3m", "property": "orbital make-up of the electronic states", "method": {"name": "r²SCAN, with Löwdin's projections of the states", "program": "our DFT code", "known_error": "In our tests on 61 crystals, our DFT code and VASP agreed within 0.05 eV on a centre and 1 point on a share nine times in ten, but another choice of orbitals often changes a share by 10 to 60% of itself, and typically moves a centre by 0.1 eV, or by 0.3 for an early metal's d and 0.7 for a metal's p."}, "notes": ["Our DFT code projects the states on free atoms' orbitals, made orthogonal by Löwdin's method, and our own script averages over energy, so counts and shares are approximate.", "A shell's centre is the mean energy of the middle 80% of its filled states, over all its element's atoms, and its marks are the means around their 10% and 90% points. Its count includes its share of the bonds, so a formally empty shell has one too.", "Energies are from the Fermi level, and states are counted down to −17 eV. A shell may have gaps between its marks, so its centre is a mean and needn't be a level. Weight in a distant band can pull a mark far out, and the centre too.", "Densities of states are of both spins, and are converged to about 5%, except beside narrow peaks and in dips. Those at the Fermi level are averaged over about 0.1 eV, so beside a steep edge they take in its tail.", "The rest of the states lies in shells that aren't named, such as most elements' outer s, or in no orbital, as between the atoms. Most metals' empty p shells aren't projected on, so their neighbours' counts and shares take in part of that weight.", "The remaining notes are on the crystal's structure and ground state.", "r²SCAN puts the magnetic metals Cr, Fe and Co too low in energy beside many of their compounds, so one that has been made can seem unstable, most of all where that element is among its competing phases."], "values": {"filled_shells": {"Mo 4d": {"electrons_per_atom": 5.2, "centre_eV": -2.58, "lower_mark_eV": -4.4, "upper_mark_eV": -0.6}, "Cr 3d": {"electrons_per_atom": 5.1, "centre_eV": -2.12, "lower_mark_eV": -4.1, "upper_mark_eV": -0.5}}, "states_at_the_fermi_level_per_eV_per_atom": 1.05, "mean_states_per_eV_per_atom_in_ranges_from_the_fermi_level": {"−1.5 to 0 eV": 1.06, "−0.3 to 0 eV": 1.07, "0 to 0.3 eV": 1.08, "0 to 1.5 eV": 1.1}, "shares_at_the_fermi_level_percent": {"Cr 3d": 53, "Mo 4d": 42, "the rest": 5}, "states_at_the_fermi_level_per_eV_per_atom_of_its_element": {"Mo 4d": 0.97, "Cr 3d": 1.03}}, "structure": {"cell": {"a": 4.804, "c": 26.286}, "sites": [["Mo", "6c", 0, 0, 0.1682], ["Mo", "6c", 0, 0, 0.3513], ["Mo", "6c", 0, 0, 0.453], ["Cr", "3a", 0, 0, 0], ["Cr", "18h", 0.1656, 0.8344, 0.7416]], "relaxed_in": "r²SCAN", "starting_structure": "a calculated one from the Open Quantum Materials Database"}, "ground_state": {"method": "r²SCAN", "program": "our DFT code", "energy_above_hull_meV_per_atom": 265, "magnetic_order": "none"}, "notes_on_the_results": {"notes": ["Within 1.5 eV of the Fermi level the density of states, per eV and atom and averaged over about 0.1 eV, is highest (1.42) at +1.45 eV. Within 1.5 eV of the Fermi level it is lowest (0.74) at +0.80 eV."]}, "run_times": {"this_property": ["Our DFT code, r²SCAN single point with density of states (13 atoms, 9×9×9 k-mesh, 16×16×16 k-mesh for the density of states): 48 s on 16 vCPUs (AMD EPYC)."]}}